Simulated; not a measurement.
{"formula": "Bi4MnSe7", "space_group": "Cm", "property": "electric field gradients and quadrupole couplings", "method": {"name": "r²SCAN+rVV10", "program": "dft", "known_error": "In our tests on 74 crystals, none a known magnet or with a U, 83 quadrupole couplings lay typically 10% from the measured ones, but small ones can be far off, and in four salts with nearly degenerate d orbitals Fe's Mössbauer splittings were mostly 1.6 to 3 times too large."}, "notes": ["The gradients are for atoms at rest. Vzz is the tensor's principal value of largest size. A coupling is the size of eQVzz/h, for the isotope's tabulated quadrupole moment Q (Stone, IAEA, INDC(NDS)-0833, 2021, and for Bi arXiv:2503.19488). A site's number counts its element's sites in the structure's order. The gradients are calculated with harder PAW data than usual, which can change the gradients at elements other than Bi by about a tenth.", "Spin–orbit coupling is left out, which can move the gradients at and beside Bi. In our tests it moved some heavy elements' by next to nothing, and Bi's in Bi₂Se₃ by over half.", "The gradients are those of the magnetic state, whose order, uneven filling of the orbitals or slight distortion can give a site a gradient or an asymmetry that the structure's symmetry forbids. Where it makes a site's atoms differ, the largest is given. An NQR line leaves out the hyperfine field of that order, which would split it.", "The remaining notes are on the crystal's structure and ground state.", "A non-collinear magnetic order, of which none was calculated, may be lower.", "The ground state's band edges weren't searched for again with spin–orbit coupling, so its gap with that may be too wide. The ground state's two gaps alone don't show whether spin–orbit coupling has inverted the bands.", "Without spin–orbit coupling, the gap in r²SCAN+rVV10 of a compound of Pb, Bi or Po can be far wider than the real one, as it is in PbTe and Bi₂Te₃.", "With spin–orbit coupling a gap in r²SCAN+rVV10 is usually too narrow, unless the bands are inverted, so it needn't be nearer the real one than the gap without.", "r²SCAN+rVV10 can choose the wrong magnetic order, or give one to a crystal that really has none."], "caution": "The crystal's structure or ground state is in some doubt; see the notes after the results.", "structure": {"cell": {"a": 13.452, "b": 4.096, "c": 12.434, "beta": 105.13}, "sites": [["Bi", "2a", 0, 0, 0], ["Bi", "2a", 0.1441, 0, 0.4313], ["Bi", "2a", 0.309, 0, 0.1499], ["Bi", "2a", 0.6507, 0, 0.7406], ["Mn", "2a", 0.8886, 0, 0.5664], ["Se", "2a", 0.0147, 0, 0.7658], ["Se", "2a", 0.281, 0, 0.6393], ["Se", "2a", 0.3438, 0, 0.9397], ["Se", "2a", 0.5187, 0, 0.5261], ["Se", "2a", 0.662, 0, 0.0285], ["Se", "2a", 0.7653, 0, 0.3679], ["Se", "2a", 0.9653, 0, 0.2151]], "relaxed_in": "r²SCAN+rVV10", "starting_structure": "a calculated one from the Alexandria database"}, "values": {"sites": {"Bi1": {"Vzz_1e21_V_per_m2": 3.25, "asymmetry": 0.42, "Vzz_axis": "at 34° to its shortest bond (to Se)", "isotope": "209Bi", "quadrupole_coupling_size_MHz": 33.2, "highest_NQR_line_MHz": 5.45}, "Bi2": {"Vzz_1e21_V_per_m2": -12.2, "asymmetry": 0.24, "Vzz_axis": "towards a neighbouring Se", "isotope": "209Bi", "quadrupole_coupling_size_MHz": 125, "highest_NQR_line_MHz": 20.7}, "Bi3": {"Vzz_1e21_V_per_m2": -13.9, "asymmetry": 0.12, "Vzz_axis": "at 19° to its shortest bond (to Se)", "isotope": "209Bi", "quadrupole_coupling_size_MHz": 141, "highest_NQR_line_MHz": 23.5}, "Bi4": {"Vzz_1e21_V_per_m2": -16.9, "asymmetry": 0.51, "Vzz_axis": "at 30° to its shortest bond (to Se)", "isotope": "209Bi", "quadrupole_coupling_size_MHz": 173, "highest_NQR_line_MHz": 28.2}, "Mn": {"Vzz_1e21_V_per_m2": -4.57, "asymmetry": 0.09, "isotope": "55Mn", "quadrupole_coupling_size_MHz": 36.5, "highest_NQR_line_MHz": 10.9}, "Se1": {"Vzz_1e21_V_per_m2": -11.9, "asymmetry": 0.11}, "Se2": {"Vzz_1e21_V_per_m2": 8.77, "asymmetry": 0.54}, "Se3": {"Vzz_1e21_V_per_m2": 10.2, "asymmetry": 0.08}, "Se4": {"Vzz_1e21_V_per_m2": 12.9, "asymmetry": 0.29}, "Se5": {"Vzz_1e21_V_per_m2": -17.6, "asymmetry": 0.06}, "Se6": {"Vzz_1e21_V_per_m2": -14.0, "asymmetry": 0.09}, "Se7": {"Vzz_1e21_V_per_m2": 4.18, "asymmetry": 0.01}}}, "ground_state": {"method": "r²SCAN+rVV10", "program": "dft", "energy_above_hull_meV_per_atom": 21, "magnetic_order": "antiferromagnetic"}, "notes_on_the_results": {"notes": ["By Löwdin's projections, Bi2's p orbital along the axis of Vzz holds 0.79 electrons, and the two across it 0.77 each on average; Bi3's p orbital along the axis of Vzz holds 0.80 electrons, and the two across it 0.76 each on average; Bi4's p orbital along the axis of Vzz holds 0.80 electrons, and the two across it 0.75 each on average. These counts move charge from anions to cations, so they compare only between sites with like neighbours, and to about 0.03 electron. In our tests an imbalance of under 0.2 electron followed the gradient poorly.", "The remaining notes are on the crystal's structure and ground state.", "Another structure of this formula, one built by analogy with a form of Bi₄MnS₇, in space group C2/m, lies 10 meV per atom below the crystal."]}, "run_times": {"this_property": ["r²SCAN+rVV10 single point with electric field gradients (24 atoms, 72 k-points, spin-polarised, 800 eV cutoff): 8.4 min on 16 vCPUs (AMD EPYC).", "r²SCAN+rVV10 single point (24 atoms, 72 k-points, spin-polarised): 2.7 min on 16 vCPUs (AMD EPYC).", "Together these used 3.0 vCPU-hours."]}}